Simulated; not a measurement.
{"formula": "BSeF", "space_group": "P3m1", "property": "lattice thermal conductivity", "of": {"temperature_K": 600}, "method": {"name": "the phonons' Boltzmann equation with three-phonon, four-phonon and isotope scattering, and wave-like tunnelling between branches, on forces from r²SCAN+rVV10", "program": "The DFT code, phono3py 4.13 and FourPhonon 1.3, with our own scripts for the force constants", "known_error": "In our test of r²SCAN+rVV10 near 300 K on 14 crystals of layers or chains, and none of molecules, it was typically a factor of 1.4 from the measured value, and mostly too high."}, "notes": ["The crystal is taken as perfectly ordered, and any mixing of its elements on one kind of site, as in a solid solution, would usually lower the conductivity, and greatly if their masses differ widely.", "The conductivity is a mean over directions, for the perfect lattice as it is at 0 K, whether or not that survives to this temperature.", "The force constants were fitted to the forces in 128 randomly displaced supercells, with Born charges found by perturbation theory with r²SCAN.", "The strongest bonds set the cubic forces' share, which says little of a loosely held atom.", "The carriers' medians are weighted by the heat that each mode carries, and that of the free path needn't be the product of the other two. These medians follow whichever modes still carry the heat, so more scattering can raise them.", "Branches are counted from the lowest at each wavevector.", "The phonons' mesh has 5,733 wavevectors, and a listed mode's share of the heat is that of all its equivalent wavevectors together. The modes nearest Γ also stand for the longer waves that the mesh misses, so their shares, and those of the lowest frequencies, depend on the mesh. The four-phonon rates are sampled at random, so the lifetime and share of a mode that is scattered mostly that way can be far off.", "Tunnelling between branches is in the conductivity, and is left out of the shares of the heat and of the medians.", "Wavevectors q are in the reciprocal axes of the conventional cell.", "The remaining notes are on the crystal's structure and ground state.", "The gap in r²SCAN+rVV10 is typically 20 to 30% too narrow, by our tests."], "caution": "Some of these results are doubtful; see the notes after them.", "structure": {"cell": {"a": 3.276, "c": 5.102}, "sites": [["B", "1a", 0, 0, 0], ["Se", "1b", "1/3", "2/3", 0.1802], ["F", "1a", 0, 0, 0.7373]], "relaxed_in": "r²SCAN+rVV10", "starting_structure": "a calculated one from the Alexandria database"}, "values": {"conductivity_W_per_m_K": 6.0, "conductivity_by_axis_W_per_m_K": {"a": 8.6, "b": 8.6, "c": null}, "isotopically_pure_conductivity_W_per_m_K": 6.0, "conductivity_in_100_nm_grains_W_per_m_K": 3.8, "frequency_below_which_heat_is_carried_in_100_nm_grains_cm-1": {"50%": 81, "90%": 163}, "percent_of_heat_by_the_lowest_three_branches_in_100_nm_grains": 92, "lattice_thermal_diffusivity_mm2_per_s": 2.5, "isochoric_heat_capacity_MJ_per_m3_K": 2.36, "heat_carriers": {"median_free_path_nm": 35, "median_speed_km_per_s": 4.0, "median_lifetime_ps": 8.8, "percent_of_heat_capacity_that_carries_half_the_heat": 0.62}, "frequency_below_which_heat_is_carried_cm-1": {"50%": 62, "90%": 141}, "percent_of_heat_by_frequency_cm-1": {"0 to 40": 36, "40 to 60": 12, "60 to 80": 18, "80 to 100": 10, "100 to 120": 8, "120 to 140": 7, "140 to 160": 4, "160 to 180": 2, "180 to 200": 0, "over 200": 5}, "percent_of_heat_by_branch": {"1": 6, "2": 46, "3": 43, "4": 1, "5": 1, "6": 1, "7 to 9": 2}, "modes_that_carry_the_most_heat": [{"branch": 2, "at": "q = (1/21, 0, 0)", "equivalent_wavevectors": 6, "frequency_cm-1": 24, "speed_km_per_s": 4.1, "lifetime_ps": 140, "percent_of_heat": 7.2}, {"branch": 3, "at": "q = (1/21, 0, 0)", "equivalent_wavevectors": 6, "frequency_cm-1": 37, "speed_km_per_s": 6.5, "lifetime_ps": 46, "percent_of_heat": 5.9}, {"branch": 3, "at": "q = (0, 1/21, 1/13)", "equivalent_wavevectors": 6, "frequency_cm-1": 38, "speed_km_per_s": 6.4, "lifetime_ps": 38, "percent_of_heat": 3.9}, {"branch": 2, "at": "q = (1/21, 0, 1/13)", "equivalent_wavevectors": 6, "frequency_cm-1": 25, "speed_km_per_s": 4.0, "lifetime_ps": 83, "percent_of_heat": 3.4}, {"branch": 3, "at": "q = (1/21, 0, 1/13)", "equivalent_wavevectors": 6, "frequency_cm-1": 38, "speed_km_per_s": 6.4, "lifetime_ps": 28, "percent_of_heat": 3.0}, {"branch": 2, "at": "q = (0, 1/21, 1/13)", "equivalent_wavevectors": 6, "frequency_cm-1": 25, "speed_km_per_s": 4.0, "lifetime_ps": 61, "percent_of_heat": 2.5}, {"branch": 2, "at": "q = (1/21, 1/21, 1/13)", "equivalent_wavevectors": 12, "frequency_cm-1": 42, "speed_km_per_s": 4.1, "lifetime_ps": 28, "percent_of_heat": 2.0}, {"branch": 3, "at": "q = (1/21, 1/21, 1/13)", "equivalent_wavevectors": 12, "frequency_cm-1": 63, "speed_km_per_s": 5.9, "lifetime_ps": 12, "percent_of_heat": 1.8}], "heat_capacity_weighted_anharmonic_linewidth_percent_of_frequency": 7.2, "that_linewidth_without_four_phonon_scattering_percent": 2.6, "cubic_forces_at_classical_thermal_displacements_percent_of_harmonic": 21, "four_phonon_percent_of_heat_carrying_phonons_scattering": 44, "tunnelling_percent_of_conductivity": 3}, "ground_state": {"method": "r²SCAN+rVV10", "program": "dft", "energy_above_hull_meV_per_atom": 29, "magnetic_order": "none"}, "notes_on_the_results": {"notes": ["The lowest value by direction isn't settled, since much of it is tunnelling between modes, which this method overestimates across weakly bound layers or chains. So only the highest counts as a value.", "The conductivity would be 130% higher without four-phonon scattering, and 4% lower in the relaxation-time approximation. The rise without four-phonon scattering is more than those collisions' share suggests, partly since it rests on modes with little other scattering, which are sampled coarsely.", "Our own correction for the longest sound waves, which phono3py's mesh samples poorly, gives 11% of the conductivity.", "The grains' walls are taken to scatter every phonon. The conductivity in grains includes 0.20 W/(m K) of tunnelling, which was calculated again with the walls' scattering added to the modes' widths.", "Tunnelling isn't calculated again for the mean values without four-phonon scattering and with one isotope of each element, but is held at 0.20 W/(m K).", "By the fitted force constants, the lowest optical mode at Γ is 213 cm⁻¹, moving the atoms mostly perpendicular to c, with 80% of its kinetic energy on F and 20% on Se; and the lowest mode of the waves that double the cell, at A, is 30 cm⁻¹, moving the atoms mostly perpendicular to c, with 74% of its kinetic energy on Se and 16% on F. Under 40 cm⁻¹ the fit can be off by tens of cm⁻¹, and can hide a weak instability. A mode can be low because its atoms are heavy, so these shares needn't show which atom is held most loosely.", "At 600 K its phonons are strongly damped. Heat then also shifts their frequencies, which is left out, and can change the value by a third or more.", "The widths and the four-phonon share may be too high, and the conductivity too low, since the crystal has stiff bonds, with phonons up to 1280 cm⁻¹, and where such bonds swing, as in a molecular ion, this method can overstate four-phonon scattering.", "A separate calculation of its harmonic spectrum, by frozen waves, found no imaginary mode at its own wavevectors."]}, "run_times": {"this_property": ["Drawing of randomly displaced supercells: 1 s on 4 vCPUs (AMD EPYC).", "r²SCAN+rVV10 single point, 128 runs: from 5 s (24 atoms, 4 k-points) to 31 s (30 atoms, 12 k-points) on 4 vCPUs (Intel Xeon), summing to 31 min.", "r²SCAN+rVV10 single point, 4 runs (30 atoms, 18 k-points): 5 to 14 s each on 16 vCPUs, summing to 39 s.", "r²SCAN DFPT permittivity and Born charges with their ground state (3 atoms, 240 k-points, further k-points of its own for the field's response): 12 s on 4 vCPUs (Intel Xeon).", "phono3py and FourPhonon, phonon Boltzmann transport with three-phonon scattering and randomly sampled four-phonon processes, after a fit of force constants to given forces (3 atoms, 5,733 three-phonon q-points): 5.4 min on 16 vCPUs (Intel Xeon).", "Together these used 3.7 vCPU-hours."]}}